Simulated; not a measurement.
{"formula": "SrSeO3", "space_group": "P2_1/c", "property": "relaxed structure and formation energy", "method": {"name": "r²SCAN", "program": "dft", "known_error": "On oxides and halides in our tests, it missed measured formation enthalpies by 0.07 eV per atom and volumes by 1% on average. Its competing phases and elements may have used any of our builds. Put on one zero, their energies agreed within 0.13 meV per atom in nine of ten, but about one magnetic run in fifty ended in another state."}, "notes": ["A learned potential took the relaxation's first steps, and DFT finished it. No distortion of lower symmetry was looked for, except any that an order of spins or orbitals brings, so the crystal may be unstable against one.", "The hull is built from a list of measured and predicted phases of these elements, in the same method. Most of those were relaxed by a learned potential and then loosely by DFT, which in a few left the potential's cell as it was.", "A label such as O1 counts that element's sites, in the structure's order.", "The formation energy is relative to fcc Sr (ferromagnetic in r²SCAN, unlike the real metal; the moments lower that metal by about 8 meV per Sr atom), trigonal Se and O₂ molecules.", "The gap in r²SCAN is typically 20 to 30% too narrow, by our tests."], "structure": {"cell": {"a": 6.674, "b": 7.106, "c": 8.47, "beta": 127.18}, "sites": [["Sr", "4e", 0.1515, 0.136, 0.3747], ["Se", "4e", 0.3524, 0.665, 0.5994], ["O", "4e", 0.0964, 0.6873, 0.984], ["O", "4e", 0.2206, 0.0195, 0.9421], ["O", "4e", 0.3869, 0.5929, 0.8055]], "relaxed_in": "r²SCAN", "before_relaxation": {"source": "a calculated one from the Alexandria database", "space_group": "P2_1/c", "cell": {"a": 6.842, "b": 7.184, "c": 8.506, "beta": 126.45}, "sites": [["Sr", "4e", 0.1552, 0.1302, 0.3789], ["Se", "4e", 0.3466, 0.6601, 0.591], ["O", "4e", 0.0934, 0.6933, 0.9833], ["O", "4e", 0.2145, 0.0234, 0.9304], ["O", "4e", 0.3949, 0.5819, 0.8033]]}}, "values": {"formation_energy_eV_per_atom": -2.047, "energy_above_hull_meV_per_atom": 5, "cohesive_energy_eV_per_atom": 4.62, "band_gap_eV": 4.92, "gap_is_direct": false, "least_direct_gap_eV": 4.94, "density_g_per_cm3": 4.45, "volume_Å3_per_atom": 16.0, "magnetic_order": "none", "dimensions_of_bonding": 3, "is_polar": false, "nearest_neighbours_Å": {"Se–O": 1.69, "Sr–O": 2.49}, "neighbours": {"Sr": "7 O at 2.49 to 2.73 Å", "Se": "3 O (1 at 1.69, 1 at 1.70 and 1 at 1.72 Å) [SeO₃ trigonal pyramid]", "O1": "1 Se at 1.72 Å and 3 Sr (1 at 2.58, 1 at 2.59 and 1 at 2.73 Å)", "O2": "1 Se at 1.69 Å and 2 Sr at 2.49 and 2.56 Å", "O3": "1 Se at 1.70 Å and 2 Sr at 2.56 and 2.61 Å"}, "lowest_mixture_of_other_formulas": [{"formula": "Sr2(Se2O5)(SeO3)", "space_group": "P-1", "share_of_atoms": 0.709, "formation_energy_eV_per_atom": -1.76, "structure_is_by_analogy": true}, {"formula": "Sr3SeO6", "space_group": "Cc", "share_of_atoms": 0.273, "formation_energy_eV_per_atom": -2.318, "structure_is_by_analogy": true}, {"formula": "SrSe", "space_group": "Fm-3m", "share_of_atoms": 0.018, "formation_energy_eV_per_atom": -2.376, "structure_is_from": "the Materials Project"}], "energy_above_that_mixture_meV_per_atom": -124}, "measured": ["Measured on SrSeO3 (phase not stated): formation enthalpy -250.4 kcal/mol, or -2.172 eV/atom (298 K).", "Measured on SrSeO3 (phase not stated): formation enthalpy -1051.8 kJ/mol, or -2.1803 eV/atom (298.15 K, reaction calorimetry).", "Measured on SrSeO3 (P21/m): volume 15.29 Å³/atom (295 K, diffraction)."], "notes_on_the_results": {"notes": ["Through its 7 O, Sr shares edges with 4 Sr and 1 Se, and corners with 2 Sr and 5 Se. Through its 3 O, Se shares an edge with 1 Sr, and corners with 5 Sr.", "The crystal lies 5 meV per atom above another structure of this formula, a measured one (COD 2213989) in space group P2_1/m. That structure has a formation energy of −2.052 eV per atom and 15.3 Å³ per atom, and is listed with 10 atoms in its primitive cell. On its own mesh of k-points, that structure's gap is 4.3 eV in r²SCAN.", "The relaxed crystal is itself among the listed phases, one built by analogy with a form of CaSeO₃.", "No moments survive from a start with parallel spins.", "The band gap is indirect, from the zone-boundary point k = (0.5, 0.5, −0.5) to the zone-boundary point k = (0.5, 0, 0). The least direct gap lies at the zone-boundary point k = (0.5, 0, 0). Here k is in the reciprocal axes of the conventional cell."]}, "run_times": {"relaxation_and_ground_state": ["The learned potential PET-MAD, first guess at the structure, which DFT may not use (20 atoms): 14 s on 4 vCPUs (AMD EPYC).", "r²SCAN single point (20 atoms, 36 k-points, spin-polarised): 34 s on 4 vCPUs (Intel Xeon).", "r²SCAN single point (20 atoms, 126 k-points): 9 s on 16 vCPUs (AMD EPYC).", "r²SCAN relaxation (20 atoms, 36 k-points, 5 steps): 12 s on 16 vCPUs (AMD EPYC).", "r²SCAN single point with band energies, 2 runs (20 atoms, 36 k-points): 10 s (bands at 41 k-points) and 13 s (bands at 90 k-points) on 16 vCPUs (AMD EPYC).", "r²SCAN single point with band energies (20 atoms, 36 k-points, bands at 10 k-points): 27 s on 4 vCPUs (Intel Xeon).", "Together these used 17 vCPU-minutes."]}}